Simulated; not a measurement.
{"formula": "CaFeOS", "space_group": "P6_3mc", "property": "band gap", "method": {"name": "HSE06, without phonons or spin–orbit coupling", "program": "dft", "known_error": "In our tests on 44 magnetic insulators of 3d metals, HSE06 missed the measured gap, mostly an edge of absorption, by 0.7 eV on average, and was usually too wide."}, "notes": ["Whether the gap is direct is judged in the zone of the magnetic cell, which is twice as large as the crystal's primitive cell and folds its bands.", "Excitations within a partly filled d shell can absorb light far below this gap.", "The remaining notes are on the crystal's structure and ground state.", "r²SCAN can choose the wrong magnetic order, or give one to a crystal that really has none.", "r²SCAN puts the magnetic metals Cr, Fe and Co too low in energy beside many of their compounds, so this crystal's energy above the hull may be too high."], "caution": "The crystal's structure or ground state is in some doubt; see the notes after the results.", "values": {"band_gap_eV": 2.56, "gap_type": "indirect", "least_direct_gap_eV": 3.0}, "measured": ["Measured: band gap 1.43 eV (polar hexagonal layered, CaZnOS type, powder, diffuse reflectance UV-visible spectroscopy)."], "structure": {"cell": {"a": 3.753, "c": 11.154}, "sites": [["Ca", "2b", "1/3", "2/3", 0], ["Fe", "2a", 0, 0, 0.2342], ["O", "2a", 0, 0, 0.0678], ["S", "2b", "1/3", "2/3", 0.3164]], "relaxed_in": "r²SCAN", "starting_structure": "a measured one from the Crystallography Open Database"}, "ground_state": {"method": "r²SCAN", "program": "dft", "energy_above_hull_meV_per_atom": 44, "band_gap_eV": 0.67, "magnetic_order": "antiferromagnetic"}, "notes_on_the_results": {"notes": ["The remaining notes are on the crystal's structure and ground state.", "In its magnetic order, a distortion shifts atoms by up to 0.08 Å, which is averaged out in the structure that is given."]}, "run_times": {"this_property": ["HSE06 single point with band energies (16 atoms, 30 k-points, bands at 3 k-points, spin-polarised): 50 s on 16 vCPUs (AMD EPYC)."]}}